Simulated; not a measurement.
{"formula": "BaCu6Ge2S8", "space_group": "Pbcm", "property": "point defect", "of": {"defect": "Cu on Ba's site"}, "method": {"name": "r²SCAN supercell at one k-point, searched from several starting structures in PBEsol, corrected for its size, and set against HSE06's band edges", "program": "VASP 6.6.1, with our DFT code for the band edges and the permittivity, and pydefect 0.10.1 for the correction"}, "notes": ["Charges from +1 to −3 were calculated, in a supercell of 136 atoms whose images lie 12.2 Å apart. There, at one mean-value k-point, away from Γ, VASP relaxed 16 defect structures with PBEsol, and then, with r²SCAN, the best at each charge that the defect held. A relaxation stops, often at its first step in the second functional, once it is predicted to gain under 4 meV more in the first or 8 meV in the second, and that gain is counted. One that runs out of steps may have up to 50 meV left. The size correction (after Kumagai and Oba) uses a static permittivity of 11.2 to 12.6 by axis.", "The remaining notes are on the crystal's structure and ground state.", "r²SCAN puts Cu's and Ag's filled d levels too high, so such a compound's gap is typically 0.6 to 1.1 eV too narrow, and can close."], "caution": "Some of these results are doubtful; see the notes after them.", "values": {"host_band_gap_eV": 2.09, "stable_charges": [0, -1, -3], "transition_levels": [{"charges": "0/-1", "above_valence_band_eV": 0.09, "below_conduction_band_eV": 2.0, "kind": "shallow acceptor"}, {"charges": "-1/-3", "above_valence_band_eV": 1.95, "below_conduction_band_eV": 0.14}], "formation_energy_with_fermi_level_at_valence_band_top_eV": {"0": 1.83, "-1": 1.92, "-2": 4.18, "-3": 5.83}, "formation_energy_with_fermi_level_in_mid_gap_eV": 0.88, "growth_for_these_energies": {"favours_the_defect": "most", "chemical_potentials_from_elements_at_0_K_eV": {"Cu": 0.0, "Ba": -4.32}, "in_equilibrium_with": ["the phases into which the crystal would decompose, in its place", "solid Cu₃GeS₄ from Alexandria", "solid BaCu₂GeS₄ from the Materials Project"]}}, "structure": {"cell": {"a": 6.109, "b": 11.979, "c": 17.485}, "sites": [["Ba", "4d", 0.0693, 0.2281, 0.25], ["Cu", "8e", 0.0517, 0.0042, 0.6285], ["Cu", "8e", 0.4424, 0.5926, 0.5469], ["Cu", "8e", 0.4924, 0.2059, 0.1247], ["Ge", "4c", 0.0082, 0.25, 0], ["Ge", "4d", 0.4566, 0.9573, 0.25], ["S", "4d", 0.1903, 0.4962, 0.25], ["S", "4d", 0.4219, 0.7716, 0.25], ["S", "8e", 0.2251, 0.63, 0.0556], ["S", "8e", 0.2285, 0.1656, 0.584], ["S", "8e", 0.3128, 0.0269, 0.1404]], "relaxed_in": "r²SCAN", "starting_structure": "a calculated one from the Materials Project"}, "ground_state": {"method": "r²SCAN", "program": "our DFT code", "energy_above_hull_meV_per_atom": 24, "magnetic_order": "none"}, "notes_on_the_results": {"notes": ["Aligned by the mean electrostatic potential, HSE06's valence-band top lies 0.71 eV below r²SCAN's, and its conduction-band bottom 0.17 eV above r²SCAN's, whose gap is 1.21 eV with the supercell's settings. Unless it is said below, a deep level stays put while those edges move, so its depth changes by that edge's shift.", "The level (0/−1) is shallow: no deeper state of its hole was found by a search that began in PBEsol, and a hydrogen-like model with a calculated band mass of 0.91 free-electron masses binds it by roughly 0.09 eV. The level (−1/−3) takes more than one electron at once (negative U), and there the charge −2 lies 0.31 eV higher.", "At a charge of −1, it has 3 S at 2.22 to 3.06 Å and 1 Cu at 2.65 Å, where Ba had 8 S at 3.05 to 3.42 Å and 4 Cu at 3.40 to 3.58 Å (of which 4 Cu are now 3.88 to 4.77 Å away and 5 S are now 3.55 to 4.90 Å away), and lies 1.5 Å off the site. At a charge of −3, it has 3 S at 2.27 to 2.37 Å and 1 Cu at 2.57 Å, where Ba had 8 S at 3.05 to 3.42 Å and 4 Cu at 3.40 to 3.58 Å (of which 4 Cu are now 3.60 to 4.82 Å away and 5 S are now 3.83 to 4.95 Å away), and lies 1.5 Å off the site, and one S atom has moved 0.9 Å towards the defect's site.", "These energies put the crystal 24 meV per atom above its competing phases of other formulas, which is within the functional's error, so it is taken as level with them, which narrows the chemical potentials' range or fixes them.", "At a charge of −3 the defect can capture a hole from the valence-band top, which frees 1.65 eV. Its luminescence isn't settled, since with the atoms held the charge of −2 didn't stay on the defect, so these numbers are only for information. The atoms then move, by 12.8 amu^½ Å in mass-weighted distance, and give 0.32 eV to phonons, so the emission peaks at 1.33 eV. By the forces that set off that motion, the phonons' mean energy is 15 meV, and so the Huang–Rhys factor is 21. That makes the band 0.16 eV wide at half its height in the cold, and 0.31 eV at 300 K. The two states' parabolas cross 1.4 eV up, which is the classical barrier to capture without light. Any error in HSE06's gap passes into these energies. This capture is at the level (−2/−3), 1.65 eV above the valence-band top and 0.44 eV below the conduction-band bottom. That isn't among the levels above, since the state at a charge of −2 misses being stable by 0.31 eV where it comes nearest. In that state, with one unpaired electron and 58% of the atoms' spin on one Ge and two S, it has 4 S at 2.20 to 3.50 Å and 1 Ge at 2.65 Å, where Ba had 8 S at 3.05 to 3.42 Å and 4 Cu at 3.40 to 3.58 Å (of which 4 Cu are now 4.11 to 4.75 Å away and 4 S are now 4.02 to 4.98 Å away), and lies 1.7 Å off the site.", "Where Cu has a partly filled d or f shell, its levels are less sure, since r²SCAN misplaces such a shell. That near the conduction-band bottom, and at so high a charge, (−1/−3) may not lie in the gap at all, given the error of the correction for the cell's size.", "These further numbers aren't settled. At a charge of −2 the search for a trapped hole found one that is bound by 1.15 eV, but only 20% of it lies on its leading atom. The distortion that traps the hole costs 0.72 eV, so that its light would peak at 0.22 eV.", "With the Fermi level less than 0.17 eV below the conduction-band bottom its energy is below zero, so it would form until it had pushed the Fermi level back.", "The level (−1/−3) lies inside r²SCAN's own conduction band, and would leave the gap if it moved with that edge to HSE06's. Only the nearest neighbours are listed, so longer bonds may be left out."], "on_the_method": {"known_error": "This sort of defect wasn't checked systematically, but donors' levels deeper than 0.1 eV were 0.4 eV from measured ones on average, and anion vacancies' 0.6 eV; formation energies were 0.5 eV off for Schottky and Frenkel pairs, nearly all in halides, and a like calculation of neutral oxygen vacancies was 0.8 eV off."}}, "run_times": {"this_property": ["Our DFT code, r²SCAN single point (68 atoms, 8 k-points): 21 s on 16 vCPUs (AMD EPYC).", "Our DFT code, HSE06 single point with band energies (68 atoms, 4 k-points, bands at 3 k-points): 11 min on 32 vCPUs (AMD EPYC).", "Our DFT code, r²SCAN single point with band energies (68 atoms, 20 k-points, bands at 4 k-points): 33 s on 16 vCPUs (AMD EPYC).", "Our DFT code, r²SCAN DFPT Γ-point phonons, permittivity and Born charges with their ground state (68 atoms, 24 k-points, further k-points of its own for the field's response): 22 min on 16 vCPUs (AMD EPYC).", "pydefect, finite-size charge corrections, 26 runs: 2 to 8 s each on 4 vCPUs, summing to 78 s.", "Its runs, timed or not, include those on the perfect crystal, and any on an element, but not those behind its hull of competing phases."]}}